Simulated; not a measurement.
{"formula": "Cs2PdRh2S4", "space_group": "Fmmm", "property": "band gap", "method": {"name": "HSE06, without phonons or spin–orbit coupling", "program": "dft", "known_error": "In our one test on a magnet of a 4d or 5d metal HSE06's gap was about 2 eV wider than the measured one, and in 44 magnetic insulators of 3d metals it missed by 0.7 eV on average."}, "notes": ["Whether the gap is direct is judged in the zone of the magnetic cell, which is twice as large as the crystal's primitive cell and folds its bands.", "An atomic sphere holds only a third to three quarters of a 4d or 5d ion's spin.", "The remaining notes are on the crystal's structure and ground state.", "r²SCAN+rVV10 can choose the wrong magnetic order, or give one to a crystal that really has none."], "caution": "Some of these results are doubtful; see the notes after them.", "values": {"band_gap_eV": 1.26, "gap_type": "indirect, but nearly direct", "least_direct_gap_eV": 1.28, "sizes_of_the_largest_moments_within_atomic_spheres_μB": {"Rh": 0.71}}, "structure": {"cell": {"a": 6.044, "b": 10.585, "c": 14.293}, "sites": [["Cs", "8i", 0, 0, 0.3379], ["Pd", "4a", 0, 0, 0], ["Rh", "8e", 0.25, 0.25, 0], ["S", "16m", 0, 0.1674, 0.1085]], "relaxed_in": "r²SCAN+rVV10", "starting_structure": "a calculated one from the Open Quantum Materials Database"}, "ground_state": {"method": "r²SCAN+rVV10", "program": "dft", "energy_above_hull_meV_per_atom": 28, "band_gap_eV": 0.23, "magnetic_order": "antiferromagnetic", "kind_of_order_is_decided_in_this_method": false}, "notes_on_the_results": {"notes": ["HSE06 can hold up moments and open a false gap in a compound of a 4d or 5d metal that is really a metal, as many ruthenates and molybdates are.", "The remaining notes are on the crystal's structure and ground state.", "The magnetic order is undecided, since the lowest states are too close to rank with confidence.", "Calculated moments can open a gap as narrow as this crystal's in one that is really a metal, as r²SCAN's do in TaSe₂, though a real gap may also be wider.", "The ground state leaves out spin–orbit coupling, which is strong on Rh, and can change or remove the moments, and with them the order and any gap."]}, "run_times": {"this_property": ["HSE06 single point with band energies, 3 runs (18 atoms, 24 k-points, spin-polarised): from 35 s (bands at 5 k-points) to 2.1 min (bands at 8 k-points) on 16 vCPUs, summing to 3.9 min."]}}